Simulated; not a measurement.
{"formula": "GeSbTe", "space_group": "Pnna", "property": "relaxed structure and formation energy", "method": {"name": "r²SCAN+rVV10", "program": "dft", "known_error": "On layered crystals in our tests, it missed measured formation enthalpies by 0.08 eV per atom and volumes by 1.9% on average. Its competing phases and elements may have used one too. Put on one zero, their energies agreed within 0.13 meV per atom in nine of ten, but about one magnetic run in fifty ended in another state."}, "notes": ["A learned potential took the relaxation's first steps, and DFT finished it. No distortion of lower symmetry was looked for, except any that an order of spins or orbitals brings, so the crystal may be unstable against one.", "The values with spin–orbit coupling rest on a further run, with no atom moved. All the others leave it out.", "The hull is built from a list of measured and predicted phases of these elements, in the same method. Most of those were relaxed by a learned potential and then loosely by DFT, which in a few left the potential's cell as it was.", "A label such as Ge1 counts that element's sites, in the structure's order.", "The formation energy is relative to diamond Ge, rhombohedral Sb and trigonal Te.", "Our list of phases has no other structure of this formula, so none was compared.", "Without spin–orbit coupling, a narrow gap in r²SCAN+rVV10 of a compound of Sb, Te, Hg or Tl can be too wide as well as too narrow."], "values": {"formation_energy_eV_per_atom": -0.009, "energy_above_hull_meV_per_atom": 63, "cohesive_energy_eV_per_atom": 3.13, "band_gap_eV": 0.81, "gap_is_direct": false, "least_direct_gap_eV": 0.87, "density_g_per_cm3": 5.5, "volume_Å3_per_atom": 32.41, "magnetic_order": "none", "formation_energy_with_spin_orbit_eV_per_atom": -0.008, "band_gap_with_spin_orbit_eV": 0.74, "least_direct_gap_with_spin_orbit_eV": 0.82, "dimensions_of_bonding": 2, "is_polar": false, "nearest_neighbours_Å": {"Ge–Te": 2.58, "Ge–Sb": 2.66}, "neighbours": {"Ge1": "2 Te at 2.58 Å and 2 Sb at 2.68 Å [GeTe₂Sb₂ tetrahedron, angles 100 to 115°]", "Ge2": "2 Te at 2.60 Å and 2 Sb at 2.66 Å [GeTe₂Sb₂ tetrahedron, angles 98 to 125°]", "Sb": "2 Ge at 2.66 and 2.68 Å and 1 Sb at 2.87 Å", "Te": "2 Ge at 2.58 and 2.60 Å (93° apart)"}, "shortest_distances_of_other_pairs_Å": {"Ge–Ge": 3.77}, "lowest_mixture_of_other_formulas": [{"formula": "Sb8Te9", "space_group": "R-3m", "share_of_atoms": 0.63, "formation_energy_eV_per_atom": -0.115}, {"formula": "Ge", "share_of_atoms": 0.333}, {"formula": "Sb", "share_of_atoms": 0.037}], "energy_above_that_mixture_meV_per_atom": 63}, "structure": {"cell": {"a": 5.562, "b": 11.08, "c": 12.623}, "sites": [["Ge", "4c", 0.25, 0, 0.2396], ["Ge", "4d", 0.708, 0.25, 0.25], ["Sb", "8e", 0.0694, 0.5924, 0.8757], ["Te", "8e", 0.0684, 0.653, 0.3924]], "relaxed_in": "r²SCAN+rVV10", "before_relaxation": {"source": "a guess, made by putting other elements into a known structure and scaling its cell", "space_group": "Pnna", "cell": {"a": 5.79, "b": 11.572, "c": 13.367}, "sites": [["Ge", "4c", 0.25, 0, 0.236], ["Ge", "4d", 0.7127, 0.25, 0.25], ["Sb", "8e", 0.0781, 0.5852, 0.8718], ["Te", "8e", 0.0712, 0.6565, 0.3909]]}}, "notes_on_the_results": {"notes": ["The strongest bonds, judged by their lengths, form layers, and the shortest contact between those is Sb–Sb at 3.83 Å.", "No moments survive from a start with parallel spins.", "The band gap is indirect, from a point near k = (0.28, 0.32, 0.5) to Γ. The least direct gap lies at a point near k = (0.25, 0.38, 0.5). Here k is in the reciprocal axes of the conventional cell."]}, "run_times": {"relaxation_and_ground_state": ["The learned potential PET-MAD, first guess at the structure, which DFT may not use (24 atoms): 12 s on 4 vCPUs (AMD EPYC).", "r²SCAN+rVV10 single point (24 atoms, 12 k-points, spin-polarised): 19 s on 16 vCPUs (AMD EPYC).", "r²SCAN+rVV10 single point (24 atoms, 16 k-points): 26 s on 4 vCPUs (AMD EPYC).", "r²SCAN+rVV10 relaxation, 3 runs (24 atoms): from 18 s (60 k-points, 2 steps) to 32 s (12 k-points, 10 steps) on 16 vCPUs (AMD EPYC), summing to 81 s.", "r²SCAN+rVV10 single point with band energies, 6 runs (24 atoms, 36 k-points): from 16 s (bands at 10 k-points) to 39 s (bands at 52 k-points) on 16 vCPUs (AMD EPYC), summing to 2.5 min.", "r²SCAN+rVV10+SOC single point with band energies (24 atoms, 16 k-points, bands at 14 k-points): 46 s on 16 vCPUs (AMD EPYC).", "Together these used 81 vCPU-minutes."]}}